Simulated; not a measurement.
{"material": "amorphous Nb₀.₈Si₀.₂O₂.₄ on Si", "family": "amorphous insulators on silicon, germanium and other cubic channels", "design": {"channel": "Si", "host": "Nb", "guest": "Si", "share": 0.2, "nitrogen": 0}, "what": "one cell of amorphous Nb₀.₈Si₀.₂O₂.₄", "formula": "Nb24O72Si6", "method": "Quenched from the melt with the learned potential PET-MAD, which also gave the vibrations, and relaxed with its cell in r²SCAN (our DFT code). The gap with vibrations is from one snapshot, so its difference from the gap at rest is noisy. A gap is at Γ. It passes over one filled level for every 20 anions, and up to as many empty ones that are spread over fewer than ten atoms. The number of empty levels that are passed over is 0 in r²SCAN, 0 in HSE06, and in dielectric-dependent PBE0 0 at rest and 1 in the snapshot. So those four gaps may not all end on the same level. With no empty level passed over in each, and the same filled ones, the gaps would be 3.55, 4.59, 5.62 and 5.02 eV. Our DFT code is version 0.2.0, and VASP is version 6.6.1, in our patched build r10. PET-MAD gives forces in two ways, as the gradient of its energy and by a quicker direct prediction, which needn't agree with it. This cell was quenched with the gradient, and the glasses in the method's own check against measurements with the direct forces. The optical permittivity is from r²SCAN in VASP.", "check_against_measurements": {"summary": "This method failed its check, against internal photoemission from one group on 12 channels and photoemission from seven groups on silicon. Between channels, a change in the insulator's conduction edge over the channel's valence edge was 0.68 eV off (root mean square), where 0.5 was allowed and predicting no change gives 0.70. A change of insulator was 0.69 eV off for electrons, against 0.64, and 0.87 for holes, against 0.92. Without silica, both were about twice as far off as predicting no change. Against internal photoemission, the conduction edges of insulators other than silica lay 0.5 eV too low on silicon, on average, and 0.5 eV too high on germanium. Barriers for holes were 0.7 eV too high on average, and Al₂O₃'s and HfO₂'s on silicon 0.9 to 2.3 eV too high. Nine of the alloy channels weren't compared, SiGe among them. The channel's gap, which the barrier for electrons subtracts, is unchecked, as are the density, the permittivity and the bonds.", "properties": {}}, "caveats": ["By our own rule, a cell is partly crystallised if its cations' strongest Bragg peak is over half a perfect crystal's. Glassy ones have 0.15 to 0.4 of it, and some lie between.", "The hybrid's gaps of these glasses can miss those of real films by about 2 eV either way. Silica's is 9.9 eV against a measured 8.9 (Afanas'ev and Stesmans, 2000)."], "quench_ps": 13.8, "partly_crystallised": false, "density_g_cm3": 3.408, "optical_permittivity_zz": 3.575, "gap_ev": {"r2scan": 3.553, "hse06": 4.586, "dielectric_dependent_pbe0": 5.622, "dielectric_dependent_pbe0_with_vibrations": 5.205}, "cations": {"Nb": {"anions_around": 5.375, "median_bond_angstrom": 1.939}, "Si": {"anions_around": 4.0, "median_bond_angstrom": 1.626}}, "largest_force_left_ev_angstrom": 0.052, "structure_from_learned_potential": {"lattice_angstrom": [[12.059, 0.0, 0.0], [0.0, 12.059, 0.0], [0.0, 0.0, 12.059]], "sites_fractional": [["O", 0.7232, 0.3216, 0.4], ["Nb", 0.5086, 0.0652, 0.4211], ["Nb", 0.4922, 0.118, 0.1558], ["O", 0.7644, 0.8148, 0.5465], ["Nb", 0.7981, 0.0261, 0.1809], ["O", 0.2998, 0.5838, 0.3857], ["O", 0.3628, 0.7841, 0.674], ["Nb", 0.8672, 0.4904, 0.4695], ["O", 0.1231, 0.4691, 0.3111], ["O", 0.747, 0.3936, 0.7951], ["Nb", 0.2899, 0.3091, 0.126], ["O", 0.6838, 0.6344, 0.2481], ["O", 0.9976, 0.046, 0.9299], ["O", 0.1427, 0.2843, 0.1671], ["O", 0.2816, 0.8011, 0.4323], ["Nb", 0.2683, 0.425, 0.3886], ["O", 0.4486, 0.5454, 0.832], ["O", 0.5376, 0.4811, 0.026], ["Nb", 0.986, 0.6562, 0.9915], ["O", 0.222, 0.8429, 0.0491], ["O", 0.9879, 0.5786, 0.4595], ["Nb", 0.862, 0.2077, 0.4186], ["O", 0.3771, 0.5593, 0.6324], ["O", 0.0908, 0.0664, 0.157], ["O", 0.0091, 0.1765, 0.3544], ["O", 0.4342, 0.0992, 0.708], ["O", 0.842, 0.696, 0.0586], ["O", 0.0026, 0.4131, 0.7693], ["O", 0.1176, 0.6999, 0.3324], ["O", 0.4391, 0.0667, 0.0167], ["Nb", 0.135, 0.4063, 0.8803], ["O", 0.556, 0.4916, 0.3438], ["Si", 0.5756, 0.3566, 0.0515], ["O", 0.5737, 0.7141, 0.415], ["O", 0.6368, 0.2949, 0.9506], ["O", 0.7094, 0.8838, 0.1723], ["O", 0.8861, 0.4799, 0.3064], ["Si", 0.2513, 0.7003, 0.3465], ["O", 0.5376, 0.9098, 0.6385], ["Nb", 0.717, 0.7346, 0.1351], ["O", 0.3084, 0.7367, 0.2307], ["O", 0.6129, 0.9589, 0.4361], ["O", 0.9104, 0.3435, 0.4977], ["O", 0.3613, 0.9319, 0.8301], ["O", 0.0639, 0.859, 0.1932], ["Si", 0.3202, 0.7664, 0.1036], ["Nb", 0.9857, 0.8392, 0.3217], ["O", 0.1009, 0.5486, 0.9251], ["O", 0.0293, 0.7956, 0.969], ["Nb", 0.9285, 0.176, 0.9556], ["Nb", 0.8714, 0.4862, 0.7669], ["O", 0.2086, 0.0389, 0.3578], ["Nb", 0.3921, 0.9507, 0.6735], ["O", 0.4703, 0.2801, 0.0906], ["O", 0.6544, 0.3573, 0.1643], ["Nb", 0.1444, 0.1681, 0.2825], ["O", 0.8579, 0.1621, 0.0879], ["O", 0.5238, 0.2126, 0.3136], ["Si", 0.6993, 0.2735, 0.8337], ["O", 0.7256, 0.5621, 0.4529], ["O", 0.2234, 0.2675, 0.3708], ["O", 0.849, 0.5387, 0.6294], ["O", 0.838, 0.1187, 0.5252], ["O", 0.3465, 0.6508, 0.036], ["Si", 0.5105, 0.2021, 0.6657], ["Nb", 0.3277, 0.4173, 0.6258], ["O", 0.3932, 0.3877, 0.476], ["O", 0.1996, 0.4264, 0.5348], ["Nb", 0.4579, 0.6735, 0.7185], ["O", 0.543, 0.1734, 0.537], ["Nb", 0.6068, 0.346, 0.3123], ["Nb", 0.3344, 0.9582, 0.9769], ["O", 0.3174, 0.1646, 0.179], ["Nb", 0.4815, 0.6193, 0.9626], ["Nb", 0.0696, 0.9526, 0.0579], ["Nb", 0.2131, 0.9349, 0.472], ["O", 0.3339, 0.4096, 0.2313], ["O", 0.607, 0.6954, 0.0377], ["O", 0.0275, 0.5999, 0.131], ["O", 0.2521, 0.3649, 0.9812], ["Nb", 0.6244, 0.8158, 0.531], ["O", 0.4189, 0.8518, 0.0706], ["O", 0.3911, 0.002, 0.4949], ["Si", 0.6319, 0.6029, 0.3687], ["O", 0.904, 0.9571, 0.0897], ["O", 0.5853, 0.6916, 0.6398], ["O", 0.881, 0.95, 0.3029], ["O", 0.2292, 0.4011, 0.7583], ["Nb", 0.0133, 0.57, 0.2902], ["O", 0.0347, 0.2924, 0.9428], ["O", 0.8085, 0.1967, 0.8551], ["O", 0.496, 0.7397, 0.8598], ["O", 0.4625, 0.0192, 0.2711], ["O", 0.6397, 0.0884, 0.1353], ["O", 0.2359, 0.9663, 0.6223], ["O", 0.786, 0.1379, 0.2934], ["O", 0.9041, 0.7148, 0.2966], ["O", 0.6203, 0.218, 0.7422], ["O", 0.0671, 0.888, 0.4571], ["O", 0.4353, 0.3122, 0.6789], ["O", 0.1991, 0.0279, 0.9766], ["O", 0.8905, 0.5992, 0.8698]]}, "structure_after_r2scan": {"lattice_angstrom": [[11.817, 0.302, -0.165], [0.302, 11.811, -0.404], [-0.165, -0.404, 12.418]], "sites_fractional": [["O", 0.7508, 0.3454, 0.4187], ["Nb", 0.5134, 0.0673, 0.4221], ["Nb", 0.4906, 0.1053, 0.1563], ["O", 0.7365, 0.7927, 0.5682], ["Nb", 0.8018, 0.0427, 0.1688], ["O", 0.2856, 0.5912, 0.4108], ["O", 0.3375, 0.8085, 0.6942], ["Nb", 0.8687, 0.4951, 0.4686], ["O", 0.1183, 0.4755, 0.3176], ["O", 0.7402, 0.3939, 0.7977], ["Nb", 0.3012, 0.3229, 0.1261], ["O", 0.6645, 0.6465, 0.2505], ["O", 0.9966, 0.0281, 0.9267], ["O", 0.1531, 0.2916, 0.1546], ["O", 0.2779, 0.8145, 0.4382], ["Nb", 0.2651, 0.428, 0.3957], ["O", 0.5008, 0.5813, 0.8459], ["O", 0.5286, 0.4824, 0.0414], ["Nb", 0.9887, 0.6408, 0.9959], ["O", 0.2317, 0.8304, 0.074], ["O", 0.9708, 0.6004, 0.4499], ["Nb", 0.8866, 0.2228, 0.4046], ["O", 0.3281, 0.5698, 0.6766], ["O", 0.1186, 0.0636, 0.1252], ["O", 0.0172, 0.1801, 0.3123], ["O", 0.4209, 0.1277, 0.6965], ["O", 0.8472, 0.689, 0.0619], ["O", 0.9948, 0.3896, 0.7762], ["O", 0.106, 0.714, 0.3352], ["O", 0.4317, 0.0129, 0.0444], ["Nb", 0.1431, 0.3821, 0.8786], ["O", 0.5758, 0.4688, 0.3298], ["Si", 0.577, 0.3539, 0.0554], ["O", 0.5447, 0.6948, 0.423], ["O", 0.63, 0.2974, 0.9454], ["O", 0.717, 0.8897, 0.1744], ["O", 0.8832, 0.4807, 0.2973], ["Si", 0.2423, 0.705, 0.3581], ["O", 0.5105, 0.9187, 0.6337], ["Nb", 0.7289, 0.7367, 0.1507], ["O", 0.3071, 0.7179, 0.2476], ["O", 0.6026, 0.9415, 0.4462], ["O", 0.9543, 0.3534, 0.4759], ["O", 0.3886, 0.97, 0.8395], ["O", 0.0587, 0.8677, 0.1896], ["Si", 0.3187, 0.7351, 0.1234], ["Nb", 0.9825, 0.8549, 0.3104], ["O", 0.1024, 0.5291, 0.9241], ["O", 0.0389, 0.7772, 0.9728], ["Nb", 0.9363, 0.1697, 0.9556], ["Nb", 0.8667, 0.476, 0.7647], ["O", 0.2122, 0.0359, 0.3321], ["Nb", 0.3756, 0.9749, 0.6907], ["O", 0.4755, 0.2737, 0.0909], ["O", 0.6704, 0.35, 0.1543], ["Nb", 0.1612, 0.1691, 0.2589], ["O", 0.8709, 0.1719, 0.0866], ["O", 0.5422, 0.2114, 0.3164], ["Si", 0.6982, 0.2741, 0.8354], ["O", 0.7284, 0.5754, 0.4435], ["O", 0.232, 0.2688, 0.3614], ["O", 0.8508, 0.5197, 0.626], ["O", 0.8748, 0.1305, 0.5028], ["O", 0.335, 0.6152, 0.0513], ["Si", 0.5138, 0.2136, 0.6622], ["Nb", 0.3138, 0.4191, 0.6313], ["O", 0.3903, 0.4052, 0.4907], ["O", 0.1882, 0.4215, 0.5347], ["Nb", 0.4232, 0.6843, 0.7369], ["O", 0.5515, 0.1774, 0.5391], ["Nb", 0.6496, 0.3198, 0.3015], ["Nb", 0.3461, 0.8996, 0.968], ["O", 0.3306, 0.1727, 0.1816], ["Nb", 0.4859, 0.6307, 0.9898], ["Nb", 0.0778, 0.9367, 0.0444], ["Nb", 0.2133, 0.9602, 0.4619], ["O", 0.3299, 0.4228, 0.2401], ["O", 0.6244, 0.6959, 0.0353], ["O", 0.0325, 0.5889, 0.1325], ["O", 0.2662, 0.361, 0.9796], ["Nb", 0.596, 0.8034, 0.5382], ["O", 0.434, 0.7915, 0.0859], ["O", 0.3795, 0.0312, 0.4708], ["Si", 0.6233, 0.5952, 0.3612], ["O", 0.902, 0.9586, 0.0818], ["O", 0.544, 0.7001, 0.6539], ["O", 0.8797, 0.9816, 0.2944], ["O", 0.2268, 0.368, 0.7529], ["Nb", 0.001, 0.574, 0.2865], ["O", 0.0528, 0.2721, 0.9411], ["O", 0.8137, 0.1971, 0.8589], ["O", 0.3986, 0.7576, 0.8898], ["O", 0.4834, 0.0132, 0.2681], ["O", 0.6461, 0.0909, 0.121], ["O", 0.2304, 0.9983, 0.6113], ["O", 0.7746, 0.1836, 0.2804], ["O", 0.887, 0.7337, 0.276], ["O", 0.6243, 0.2106, 0.7423], ["O", 0.0632, 0.9196, 0.4404], ["O", 0.4488, 0.3371, 0.6779], ["O", 0.1993, 0.9566, 0.9379], ["O", 0.8902, 0.5908, 0.8701]]}, "run_times": ["r²SCAN and HSE06 on the channel's crystal in our DFT code (8 atoms): 26 s on 16 vCPUs (Intel Xeon).", "melt and quench of the insulator on the channel with PET-MAD, 10 runs (223 atoms): 582 to 1,445 s each on 16 vCPUs (AMD EPYC, Intel Xeon).", "r²SCAN relaxation of the stack in our DFT code, 10 runs (223 atoms): 152 to 342 s each on 16 vCPUs (AMD EPYC, Intel Xeon).", "melt, quench and vibrations of the glass with PET-MAD, on its energy's gradient, 6 runs (102 atoms): 3,851 to 4,042 s each on 4 vCPUs (AMD EPYC).", "r²SCAN relaxation of the glass in our DFT code, 6 runs (102 atoms): 176 to 1,251 s each on 16 vCPUs (AMD EPYC, Intel Xeon).", "levels of the glass in our DFT code, once with HSE06 and twice with dielectric-dependent PBE0, 6 runs (102 atoms): 224 to 452 s each on 16 vCPUs (AMD EPYC, Intel Xeon)."]}